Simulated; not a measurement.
{"formula": "PbF2", "space_group": "Fm-3m", "property": "the elastic constants, and the bulk, shear and Young's moduli", "method": {"name": "small strains, starting from the crystal as relaxed in MS2", "program": "VASP 6.6.1", "run_in": "MS2", "as_run": ["VASP strained the relaxed crystal, in MS2."], "in_general": "The cell is strained slightly along each independent direction, its atoms are relaxed, and the elastic constants are read from the stresses, in the ground state's own method and magnetic order. The moduli are Hill's means for a dense polycrystal at 0 K. They say how a perfect crystal gives at first, and nothing of when it yields or breaks. Our DFT code, VASP or ABINIT gives the forces and stresses, and our own scripts fit the constants to them. Outside our DFT code they also relax the atoms, and they correct VASP's stress for its cutoff."}, "notes": ["VASP strained the relaxed crystal, in MS2."], "structure": {"cell": {"a": 5.903}, "sites": [["Pb", "4a", 0, 0, 0], ["F", "8c", 0.25, 0.25, 0.25]], "relaxed_in": "MS2", "starting_structure": "a measured one from the Crystallography Open Database"}, "values": {"bulk_modulus_in_GPa": 77, "shear_modulus_in_GPa": 24, "Young's_modulus_in_GPa": 65}, "notes_on_the_results": {"notes": ["Elastic constants in GPa (atoms relaxed under strains of about 1%): C₁₁ = 113, C₁₂ = 58.8, C₄₄ = 21.9.", "A polycrystal, by Hill's mean: bulk modulus 76.8 GPa, shear modulus 23.8 GPa, Young's modulus 64.7 GPa, Poisson's ratio 0.36."]}, "run_times": {"this_calculation": ["The learned potential PET-OMat, finite-difference Hessian to precondition DFT's relaxation, 2 runs (3 atoms): 8 s each on 4 vCPUs (AMD EPYC).", "VASP, MS2 relaxation in a fixed cell for the elastic constants, 2 runs (3 atoms, 7×7×7 k-mesh): 62 s (3 steps) and 1.9 min (2 steps) on 4 vCPUs (AMD EPYC).", "Together these used 13 vCPU-minutes."]}}